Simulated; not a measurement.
{"title": "Ligand exchange on a hydrogen-ended face, on 4H-SiC(0001), with one H on each top Si atom: Si₂Cl₆ binds at Si–H and loses Cl as HCl", "sort": "ligand exchange on a hydrogen-ended face", "process": "Steps of this sort occur in a precursor's half-cycle of atomic layer deposition. These molecules and this surface are one of many combinations that were calculated for comparison, and need not be a working process.", "equation": "Si–H* + Si₂Cl₆ → Si–Si(SiCl₃)Cl₂* + HCl", "notation": "A star marks what is bound to the surface. SiCl₃ is trichlorosilyl.", "surface": "4H-SiC(0001), with one H on each top Si atom", "molecules": ["Si₂Cl₆, hexachlorodisilane (HCDS)", "HCl, hydrogen chloride"], "series": [{"series": "on several surfaces: Si₂Cl₆ binds at X–H and loses Cl as HCl", "what_changes": "the surface", "here": "4H-SiC(0001), with one H on each top Si atom"}], "method": {"slab": "The slab was cut from the bulk crystal, with 4 bilayers and an H-capped back. The lowest bilayer and its H are held. The cell has r²SCAN+rVV10's own lattice constants. It ends on a hexagonally stacked bilayer, which is one of this polytype's two sorts of terrace. For this record DFT relaxed all but the 36 held atoms of the slab's 120 (Si₄₈C₄₈H₂₄), in a periodic cell of 10.65 by 10.65 Å at 120° (0.98 nm²) that is 30 Å high. Any DFT that went into making the slab beforehand, as for its lattice constants, was done in our DFT code, another plane-wave PAW code.", "dft": "Plane-wave PAW DFT in VASP 6.6.1, with a cutoff of 500 eV, the Γ point alone, Gaussian smearing of 0.01 eV and a dipole correction. Each gas is one molecule in a box, at the same cutoff. The PAW datasets are VASP's C_GW_new, Cl_h, H_GW and Si, whose projectors are applied in real space on slabs. Structures were converged on r²SCAN+rVV10's own forces, to 0.03 eV/Å unless a doubt says otherwise, by our optimiser, in which a learned potential only chooses the next point. Each energy is then a single point from a fresh start, with its total moment held at a whole number. Where a closed shell on a slab had orbitals that polarise easily, or a narrow gap, a start with opposed moments was tried too, and a triplet if that won, if the gap was narrow or, in r²SCAN+rVV10, if one atom had filled and empty levels close together. A molecule with a small gap was tried at other total moments. Other methods began from r²SCAN+rVV10's moments, and on a slab kept an open shell's total. The lowest state is given, and that search can miss a lower one. The values in HSE06-D3(BJ), rev-vdW-DF2 and RPBE are such single points on r²SCAN+rVV10's structures, and not those methods' own minima or saddles. RPBE has no dispersion term, so can put a state that dispersion binds, as it does a large adsorbed molecule, far too high. Short launches in RPBE start each run, seed its spins, and print the charges of r²SCAN+rVV10's orbitals, which they then hold still. Their energies and forces, of which VASP can warn, aren't used.", "search": "Paths were searched with the potential PET-MAD (PET-MAD-S 1.6, learned from r²SCAN without spin), with D3(BJ) added. From 2 choices of reacting atoms it relaxed 224 poses with the bonds half made, tried to climb from 32 of them to saddles, and drove the bonds from 20 other starts, and found 26 paths, repeats included. A second learned potential made 169 further searches for saddles and relaxed 200 poses of the adsorbed gas. 4 of the lowest paths were then tried in DFT. The record gives one that runs downhill from the gas if there is one, and otherwise the lowest, preferring those without side reactions. Each saddle has a negative curvature in DFT, and was followed down on both sides. A lower path, or another reaction altogether, may exist. Any barrier between the gas and the path's start wasn't searched for in DFT.", "clusters": "A value “on a cluster” is the slab's in HSE06-D3(BJ), plus the named method's less HSE06-D3(BJ)'s on C3H10Cl6Si3, which is cut from each structure around the reacting atoms, with H on its 9 cut bonds. A gas is its own cluster. Those runs are PySCF's, all-electron and scalar-relativistic (X2C), with density fitting and no counterpoise correction. The functionals are in x2c-TZVPPall with added diffuse functions, and the VV10 and rVV10 terms are evaluated on densities that were converged without them. Whatever the cluster leaves out, such as most of a molecule's binding by dispersion, stays the hybrid's. As a test of the cut, the change from r²SCAN+rVV10 to HSE06-D3(BJ) in the barrier differs by 0.15 eV between cluster and slab, or 4% of that value. In six other cases, ωB97M-V's values on a cluster lay a mean 0.07 eV (6%) from its values on the whole slab in our DFT code, mostly binding more, and 0.19 eV (25%) for one adsorption.", "zero_point_terms": "They are harmonic, from the vibrations of 13 atoms at and around the reacting bonds, with all the others held. Each is for r²SCAN+rVV10's own states, and needn't suit a method whose value is between others. DFT's are from central differences of 0.03 Å, which soften the turning of an X–H, so that a free H₂'s or HF's reads up to about 200i cm⁻¹. "}, "known_errors": ["This sort of step hasn't been checked against measurements. Where 17 of our saddles' energies from the gas were set against experiments, mostly for small molecules on silicon and metals, r²SCAN+rVV10 was off by 0.38 eV on average (70% of their mean size), and too low in 16. On the same structures the error was 0.30 eV (55%) in rev-vdW-DF2, 0.28 eV (51%) in RPBE. These checks, and any counts of repeated searches, are from calculations in our DFT code, another code. On our DFT code's structures for 81 cases, VASP's barriers and energies differed from that code's by a mean 0.016 eV in r²SCAN+rVV10 (1.4% of their mean size), by 0.009 eV or less in HSE06-D3(BJ) and RPBE (under 1%), and by 0.031 eV in rev-vdW-DF2 (3%). In the 38 quickest of 64 cases that were repeated whole, r²SCAN+rVV10's values differed by a median 0.013 eV (1%). But three of those searches ended with another path or site, and had values up to fourfold, or 1.5 eV, apart.", "In 97 random steps of this kind, searched with one potential, a second search with twice the tries found a path more than 0.1 eV lower, or one with no barrier, in 16, where barriers averaged 0.9 eV. Three slower ones hadn't ended, and neither search can find a mechanism that wasn't among its routes.", "In our DFT code, a finer k-mesh moved barriers and reaction energies by under 0.01 eV on average (under 1%), and by 0.17 eV at most.", "Energies are electronic ones, extrapolated to no smearing, with no zero-point, thermal or entropy terms and no spin–orbit coupling. They hold for this slab and coverage, and the slab's size wasn't varied for this case."], "reacting_bonds": {"site_and_mechanism": "at a SiH bonded to three C, with that group's own hydrogen", "bonds_to_form": ["H119–Cl127", "Si121–Si95"], "bonds_to_break": ["Si95–H119", "Si121–Cl127"]}, "outcome": "One saddle was found on the path.", "values": [{"quantity": "barrier", "definition": "The energy of the saddle less that of the path's start.", "eV": {"r²SCAN+rVV10": 3.56, "HSE06-D3(BJ)": 3.47, "rev-vdW-DF2": 3.25, "RPBE": 4.1, "ωB97M-V on a cluster": 3.82}, "agreement": "The slab's 3 methods with dispersion span 0.31 eV, or 9% of r²SCAN+rVV10's value.", "zero_point_term_to_add_eV": {"r²SCAN+rVV10": -0.14}}, {"quantity": "saddle's energy from the gas", "definition": "The energy of the saddle less that of the reactants apart. It's negative where the saddle lies below the gas's level.", "eV": {"r²SCAN+rVV10": 3.18, "HSE06-D3(BJ)": 2.87, "rev-vdW-DF2": 2.85, "RPBE": 4.34, "ωB97M-V on a cluster": 3.24}, "agreement": "The slab's 3 methods with dispersion agree on the sign, and span 0.33 eV, or 10% of r²SCAN+rVV10's value. RPBE, without dispersion, has the same sign as r²SCAN+rVV10.", "zero_point_term_to_add_eV": {"r²SCAN+rVV10": -0.13}}, {"quantity": "reverse barrier", "definition": "The energy of the saddle less that of the path's end.", "eV": {"r²SCAN+rVV10": 2.18, "HSE06-D3(BJ)": 2.39, "rev-vdW-DF2": 2.05, "RPBE": 2.26, "ωB97M-V on a cluster": 2.55}, "agreement": "The slab's 3 methods with dispersion span 0.34 eV, or 16% of r²SCAN+rVV10's value.", "zero_point_term_to_add_eV": {"r²SCAN+rVV10": -0.07}}, {"quantity": "largest rise", "definition": "Each method's own largest rise from one state to a later one, between the reactants and the products, among the states that it calculated. In r²SCAN+rVV10 it's from the path's start to the saddle.", "eV": {"r²SCAN+rVV10": 3.56, "HSE06-D3(BJ)": 3.47, "rev-vdW-DF2": 3.25, "RPBE": 4.34, "ωB97M-V on a cluster": 3.82}, "agreement": "The slab's 3 methods with dispersion span 0.31 eV, or 9% of r²SCAN+rVV10's value.", "zero_point_term_to_add_eV": {"r²SCAN+rVV10": -0.14}}, {"quantity": "adsorption energy", "definition": "The energy of the path's start less that of the reactants apart. It's negative where the gas binds, before it reacts. Places near the reacting sites were searched, and DFT also began from the lowest pose of a separate search over the whole face.", "eV": {"r²SCAN+rVV10": -0.38, "HSE06-D3(BJ)": -0.6, "rev-vdW-DF2": -0.4, "RPBE": 0.24, "ωB97M-V on a cluster": -0.58}, "agreement": "The slab's 3 methods with dispersion agree on the sign, and span 0.22 eV, or 58% of r²SCAN+rVV10's value. RPBE, without dispersion, has the opposite sign to r²SCAN+rVV10.", "zero_point_term_to_add_eV": {"r²SCAN+rVV10": 0.01}}, {"quantity": "reaction energy", "definition": "The energy of the products apart less that of the reactants apart. It's negative where the step releases energy. The surface after was relaxed from this path's end, and may not be in its lowest form.", "eV": {"r²SCAN+rVV10": 1.2, "HSE06-D3(BJ)": 0.73, "rev-vdW-DF2": 1.01, "RPBE": 2.03, "ωB97M-V on a cluster": 0.91}, "agreement": "The slab's 3 methods with dispersion agree on the sign, and span 0.47 eV, or 39% of r²SCAN+rVV10's value. RPBE, without dispersion, has the same sign as r²SCAN+rVV10.", "zero_point_term_to_add_eV": {"r²SCAN+rVV10": -0.08}}, {"quantity": "reaction energy before anything leaves", "definition": "The energy of the path's end less that of the reactants apart.", "eV": {"r²SCAN+rVV10": 0.99, "HSE06-D3(BJ)": 0.48, "rev-vdW-DF2": 0.8, "RPBE": 2.08, "ωB97M-V on a cluster": 0.69}, "agreement": "The slab's 3 methods with dispersion agree on the sign, and span 0.51 eV, or 52% of r²SCAN+rVV10's value. RPBE, without dispersion, has the same sign as r²SCAN+rVV10.", "zero_point_term_to_add_eV": {"r²SCAN+rVV10": -0.06}}, {"quantity": "desorption energy of what leaves", "definition": "The energy of the products apart less that of the path's end. It includes the surface's relaxation afterwards, and no barrier to it was searched for.", "eV": {"r²SCAN+rVV10": 0.2, "HSE06-D3(BJ)": 0.24, "rev-vdW-DF2": 0.21, "RPBE": -0.05, "ωB97M-V on a cluster": 0.22}, "agreement": "The slab's 3 methods with dispersion agree on the sign, and span 0.04 eV, or 20% of r²SCAN+rVV10's value. RPBE, without dispersion, has the opposite sign to r²SCAN+rVV10.", "zero_point_term_to_add_eV": {"r²SCAN+rVV10": -0.02}}], "rate_constants": {"about": "log₁₀ of rates in s⁻¹ over one saddle at one site, by harmonic transition-state theory. Each takes its method's energies, and r²SCAN+rVV10's quantum vibrations of the atoms that the zero-point terms cover, with those under 50 cm⁻¹ raised to that. The spread is that of the methods with dispersion. It isn't the whole error, since tunnelling, other paths, anharmonic motion and the other atoms' entropy are left out. None is given where a barrier is too low for the theory, or from a molecule that the method binds by under 3kT. They haven't been checked against measurements, and aren't rates of growth or etching.", "tables": [{"of": "From the gas over the saddle. It's for a free site and an ideal gas at 1 Torr, and holds while adsorbed molecules mostly desorb again. None is given where they would mostly fill the site.", "rates": [{"celsius": 100, "log10_per_second": {"r²SCAN+rVV10": -41.7, "HSE06-D3(BJ)": -37.5, "rev-vdW-DF2": -37.3, "RPBE": -57.3, "ωB97M-V on a cluster": -42.5}, "spread_in_decades": 5.2}, {"celsius": 200, "log10_per_second": {"r²SCAN+rVV10": -32.7, "HSE06-D3(BJ)": -29.4, "rev-vdW-DF2": -29.2, "RPBE": -45.0, "ωB97M-V on a cluster": -33.4}, "spread_in_decades": 4.2}, {"celsius": 300, "log10_per_second": {"r²SCAN+rVV10": -26.8, "HSE06-D3(BJ)": -24.1, "rev-vdW-DF2": -23.9, "RPBE": -37.0, "ωB97M-V on a cluster": -27.4}, "spread_in_decades": 3.5}, {"celsius": 400, "log10_per_second": {"r²SCAN+rVV10": -22.6, "HSE06-D3(BJ)": -20.3, "rev-vdW-DF2": -20.2, "RPBE": -31.3, "ωB97M-V on a cluster": -23.1}, "spread_in_decades": 2.9}]}, {"of": "From the path's start over the saddle. The molecule can desorb instead, so this doesn't rank gases by how readily they react.", "rates": [{"celsius": 100, "log10_per_second": {"r²SCAN+rVV10": -33.7, "HSE06-D3(BJ)": -32.5, "rev-vdW-DF2": -29.5, "RPBE": null, "ωB97M-V on a cluster": -37.2}, "spread_in_decades": 7.7}, {"celsius": 200, "log10_per_second": {"r²SCAN+rVV10": -23.9, "HSE06-D3(BJ)": -22.9, "rev-vdW-DF2": -20.6, "RPBE": null, "ωB97M-V on a cluster": -26.6}, "spread_in_decades": 6.0}, {"celsius": 300, "log10_per_second": {"r²SCAN+rVV10": -17.4, "HSE06-D3(BJ)": -16.6, "rev-vdW-DF2": -14.7, "RPBE": null, "ωB97M-V on a cluster": -19.7}, "spread_in_decades": 5.0}, {"celsius": 400, "log10_per_second": {"r²SCAN+rVV10": -12.9, "HSE06-D3(BJ)": -12.2, "rev-vdW-DF2": -10.6, "RPBE": null, "ωB97M-V on a cluster": -14.8}, "spread_in_decades": 4.2}]}, {"of": "Backwards from the path's end over the saddle. The molecule can desorb instead, so this doesn't rank gases by how readily they react.", "rates": [{"celsius": 100, "log10_per_second": {"r²SCAN+rVV10": -17.0, "HSE06-D3(BJ)": -19.7, "rev-vdW-DF2": -15.2, "RPBE": null, "ωB97M-V on a cluster": -21.9}, "spread_in_decades": 6.7}, {"celsius": 200, "log10_per_second": {"r²SCAN+rVV10": -11.0, "HSE06-D3(BJ)": -13.1, "rev-vdW-DF2": -9.6, "RPBE": null, "ωB97M-V on a cluster": -14.9}, "spread_in_decades": 5.3}, {"celsius": 300, "log10_per_second": {"r²SCAN+rVV10": -7.1, "HSE06-D3(BJ)": -8.9, "rev-vdW-DF2": -6.0, "RPBE": null, "ωB97M-V on a cluster": -10.3}, "spread_in_decades": 4.3}, {"celsius": 400, "log10_per_second": {"r²SCAN+rVV10": -4.4, "HSE06-D3(BJ)": -5.9, "rev-vdW-DF2": -3.4, "RPBE": null, "ωB97M-V on a cluster": -7.1}, "spread_in_decades": 3.7}]}]}, "notes": ["A separate search over sites and conformers found no product of this equation alone that lies more than 0.05 eV below this path's.", "HSE06-D3(BJ)'s exact exchange is on VASP's coarser grid (PRECFOCK = Fast). "], "states": {"about": "All of these are r²SCAN+rVV10's, unless a key names another method. An atom's number is its place in the cell, and a bonded neighbour is any atom within about 1.3 times the sum of the covalent radii, which at a saddle can be a mere contact. Energies count from the surface before the step, with any arriving gas far away. An imaginary wavenumber is from DFT's curvature along a direction that the optimiser's model gave, so its size is roughly a lower limit. Stiff vibrations are the harmonic ones above 1300 cm⁻¹, of the atoms around the reacting bonds alone. A slab's gap and edges are those of the whole thin slab at its k-points, surface states and underside included, so they aren't the material's own. Where a molecule has no bound empty level, its LUMO is a state of its box. The dipole is the whole cell's, and is positive where its positive end is on top. Bader's charges are left out where their basins were doubtful, and on a slab with covalent bonds between like atoms, where their signs can mislead. Hirshfeld's are on another scale, and are usually several times smaller. ", "in_order": [{"state": "the surface before the step", "is": "a minimum", "lengths_Å": {"Si95–H119": 1.49}, "stiff_vibrations_per_cm": [2177], "bonded_neighbours_Å": {"Si95": "H119 1.49, C80 1.88, C83 1.88, C79 1.88", "H119": "Si95 1.49"}, "hirshfeld_charges_e": {"Si95": 0.3, "H119": -0.07}, "gap_eV": {"r²SCAN+rVV10": 2.84, "HSE06-D3(BJ)": 3.44}, "band_edges_from_the_vacuum_eV": {"r²SCAN+rVV10": {"highest_filled": -6.13, "lowest_empty": -3.29}, "HSE06-D3(BJ)": {"highest_filled": -6.52, "lowest_empty": -3.08}}, "dipole_e_Å": -1.04}, {"state": "the arriving gas", "is": "a molecule of Si₂Cl₆", "lengths_Å": {"Si121–Cl127": 2.03}, "bonded_neighbours_Å": {"Si121": "Cl128 2.03, Cl126 2.03, Cl127 2.03, Si123 2.33", "Cl127": "Si121 2.03"}, "hirshfeld_charges_e": {"Si121": 0.26, "Cl127": -0.09}, "homo_lumo_gap_eV": {"r²SCAN+rVV10": 6.09, "HSE06-D3(BJ)": 6.83}}, {"state": "the path's start", "is": "a minimum", "energy_eV": -0.38, "lengths_Å": {"H119–Cl127": 3.28, "Si121–Si95": 5.15, "Si95–H119": 1.49, "Si121–Cl127": 2.03}, "stiff_vibrations_per_cm": [2195], "bonded_neighbours_Å": {"Si95": "H119 1.49, C79 1.88, C80 1.88, C83 1.88", "H119": "Si95 1.49", "Si121": "Cl128 2.03, Cl126 2.03, Cl127 2.03, Si123 2.36", "Cl127": "Si121 2.03"}, "hirshfeld_charges_e": {"Si95": 0.3, "H119": -0.08, "Si121": 0.27, "Cl127": -0.06}, "gap_eV": {"r²SCAN+rVV10": 2.84, "HSE06-D3(BJ)": 3.44}, "dipole_e_Å": -1.02}, {"state": "the saddle", "is": "a saddle", "energy_eV": 3.18, "lengths_Å": {"H119–Cl127": 1.65, "Si121–Si95": 3.21, "Si95–H119": 2.02, "Si121–Cl127": 2.74}, "angles_deg": {"Si95–H119–Cl127": 145, "Si121–Cl127–H119": 41, "H119–Si95–Si121": 32, "Cl127–Si121–Si95": 72}, "imaginary_wavenumber_per_cm": 920, "bonded_neighbours_Å": {"Si95": "C83 1.86, C79 1.88, C80 1.88", "H119": "Cl127 1.65, Si121 1.85", "Si121": "H119 1.85, Cl128 2.05, Cl126 2.09, Si123 2.38", "Cl127": "H119 1.65"}, "hirshfeld_charges_e": {"Si95": 0.32, "H119": -0.02, "Si121": 0.23, "Cl127": -0.12}, "gap_eV": {"r²SCAN+rVV10": 2.39, "HSE06-D3(BJ)": 3.01}, "dipole_e_Å": -1.43}, {"state": "the path's end", "is": "a minimum", "energy_eV": 0.99, "lengths_Å": {"H119–Cl127": 1.28, "Si121–Si95": 2.52, "Si95–H119": 5.35, "Si121–Cl127": 5.02}, "stiff_vibrations_per_cm": [2883], "bonded_neighbours_Å": {"Si95": "C79 1.89, C83 1.89, C80 1.90, Si121 2.52", "H119": "Cl127 1.28", "Si121": "Cl126 2.07, Cl128 2.08, Si123 2.38, Si95 2.52", "Cl127": "H119 1.28"}, "hirshfeld_charges_e": {"Si95": 0.27, "H119": 0.07, "Si121": 0.2, "Cl127": -0.1}, "gap_eV": {"r²SCAN+rVV10": 2.81, "HSE06-D3(BJ)": 3.41}, "dipole_e_Å": -1.4}, {"state": "the surface after the step", "is": "a minimum", "lengths_Å": {"Si121–Si95": 2.52}, "bonded_neighbours_Å": {"Si95": "C79 1.89, C83 1.89, C80 1.90, Si121 2.52", "Si121": "Cl128 2.06, Cl126 2.07, Si123 2.38, Si95 2.52"}, "hirshfeld_charges_e": {"Si95": 0.27, "Si121": 0.2}, "gap_eV": {"r²SCAN+rVV10": 2.81, "HSE06-D3(BJ)": 3.41}, "band_edges_from_the_vacuum_eV": {"r²SCAN+rVV10": {"highest_filled": -6.7, "lowest_empty": -3.88}, "HSE06-D3(BJ)": {"highest_filled": -7.12, "lowest_empty": -3.71}}, "dipole_e_Å": -1.35}, {"state": "the leaving gas", "is": "a molecule of HCl", "lengths_Å": {"H119–Cl127": 1.28}, "stiff_vibrations_per_cm": [2975], "bonded_neighbours_Å": {"H119": "Cl127 1.28", "Cl127": "H119 1.28"}, "hirshfeld_charges_e": {"H119": 0.11, "Cl127": -0.11}, "homo_lumo_gap_eV": {"r²SCAN+rVV10": 7.79, "HSE06-D3(BJ)": 8.3}}]}, "structures": {"about": "Positions in Å of the reacting groups and the atoms that hold them, with the vacuum along +z. The slab is periodic in its plane, so two bonded atoms may be printed a cell apart. The minima and saddles are r²SCAN+rVV10's.", "the path's start": "C79 4.44 4.61 14.65; C80 4.44 7.69 14.66; C83 7.10 6.15 14.66; Si95 5.32 6.15 15.27; H119 5.31 6.14 16.76; Si121 5.34 5.81 20.41; Cl122 3.70 2.75 19.45; Si123 5.34 3.45 20.42; Cl124 7.02 2.75 19.50; Cl125 5.31 2.79 22.34; Cl126 6.94 6.49 19.35; Cl127 3.63 6.49 19.55; Cl128 5.46 6.51 22.31", "the saddle": "C79 4.44 4.62 14.73; C80 4.44 7.68 14.73; C83 7.12 6.15 14.69; Si95 5.36 6.15 15.31; H119 4.81 6.16 17.26; Si121 6.25 6.12 18.40; Cl122 4.09 3.07 19.36; Si123 5.77 4.17 19.67; Cl124 7.33 2.87 19.46; Cl125 5.73 4.90 21.57; Cl126 8.33 6.07 18.63; Cl127 3.51 6.17 18.29; Cl128 5.93 7.95 19.25", "the path's end": "C79 4.44 4.61 14.68; C80 4.44 7.68 14.72; C83 7.10 6.15 14.70; Si95 5.33 6.13 15.36; H119 1.87 6.12 19.43; Si121 5.38 5.97 17.87; Cl122 3.39 2.99 19.04; Si123 5.09 4.08 19.29; Cl124 6.70 2.84 19.20; Cl125 5.02 4.87 21.17; Cl126 7.19 6.52 18.71; Cl127 0.70 5.64 19.64; Cl128 4.03 7.29 18.74"}, "run_times": ["search for the step's paths with the learned potential PET-MAD and D3(BJ) (128 atoms): 8,663 s on 16 vCPUs (AMD EPYC).", "first guesses at the step's saddles with the learned potential PET-MAD and D3(BJ) (128 atoms): 519 s on 16 vCPUs (AMD EPYC).", "searches for saddles and their ends with a learned potential, and not DFT, 3 runs (128 atoms): 33 to 172 s each on one shared H100.", "relaxations with a learned potential, and not DFT, 2 runs (126 to 128 atoms): 14 to 27 s each on one shared H100.", "checks of the proposed structures with the learned potential PET-MAD and D3(BJ), 2 runs (128 atoms): 28 to 82 s each on 8 vCPUs (AMD EPYC, Intel Xeon).", "search for the lowest product with the learned potential PET-MAD and D3(BJ) (128 atoms): 298 s on 16 vCPUs (AMD EPYC).", "single points of a molecule or a capped cluster in HSE06-D3(BJ), ωB97M-V, r²SCAN+rVV10, in a triple-zeta basis, in PySCF, 3 runs (2 to 14 atoms): 9 to 69 s each on 8 vCPUs (AMD EPYC).", "single points of a molecule or a capped cluster in HSE06-D3(BJ), ωB97M-V, r²SCAN+rVV10, in a triple-zeta basis, in PySCF, 4 runs (20 to 22 atoms): 144 to 252 s each on 16 vCPUs (AMD EPYC, Intel Xeon)."]}